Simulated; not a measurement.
{"formula": "Ga2GeO5", "space_group": "Pnnm", "property": "dielectric response", "method": {"name": "r²SCAN perturbation theory, at 0 K", "program": "dft", "known_error": "In our tests against measurements, in r²SCAN, electronic permittivities of main-group and closed-shell compounds were typically 4% too high (65 crystals), and static ones under 20 were 4% off (85, mostly measured at room temperature)."}, "notes": ["The indices and the reflectance, at normal incidence, hold well below the gap and above the vibrations, and the polarisability is by Clausius and Mossotti's relation. A single permittivity is a mean over directions, and the single index and the reflectance follow from the mean electronic permittivity. The principal indices are listed lowest first, and the birefringence is their spread.", "Tensors have x along a and y in the plane of a and b, and a Born tensor is that of the atom at its site's listed position, with a row for each direction of the field. An element's sites are numbered in the structure's order.", "The listed frequencies are harmonic, at Γ and transverse, with each degenerate set given once. Stability away from Γ wasn't calculated.", "The remaining notes are on the crystal's structure and ground state.", "The gap in r²SCAN is typically 20 to 30% too narrow, by our tests."], "caution": "Some of these results are doubtful; see the notes after them.", "structure": {"cell": {"a": 8.12, "b": 8.286, "c": 5.842}, "sites": [["Ga", "4e", 0, 0, 0.2437], ["Ga", "4g", 0.1304, 0.3601, 0], ["Ge", "4g", 0.2464, 0.7511, 0], ["O", "4g", 0.0741, 0.1367, 0], ["O", "4g", 0.1003, 0.5983, 0], ["O", "4g", 0.4309, 0.638, 0], ["O", "8h", 0.2289, 0.8732, 0.2439]], "relaxed_in": "r²SCAN", "starting_structure": "a calculated one from the Materials Cloud three-dimensional crystals database, as copied in the data set Massive Atomic Diversity"}, "values": {"static_permittivity": 8.72, "electronic_permittivity": 3.28, "ionic_permittivity": 5.44, "refractive_index": 1.81, "principal_refractive_indices": [1.805, 1.805, 1.821], "birefringence": 0.017, "reflectance_below_the_gap": 0.083, "electronic_polarisability_Å3_per_formula_unit": 10.1, "static_permittivity_tensor": [[10.4, 0, 0], [0, 9.0, 0], [0, 0, 6.75]], "electronic_permittivity_tensor": [[3.26, 0, 0], [0, 3.32, 0], [0, 0, 3.26]], "born_charges_e": [{"site": "Ga1", "mean": 3.25, "tensor": [[3.18, -0.04, 0], [-0.49, 3.15, 0], [0, 0, 3.43]]}, {"site": "Ga2", "mean": 3.15, "tensor": [[3.17, 0.21, 0], [-0.08, 3.45, 0], [0, 0, 2.82]]}, {"site": "Ge", "mean": 3.34, "tensor": [[3.29, -0.2, 0], [-0.51, 3.41, 0], [0, 0, 3.31]]}, {"site": "O1", "mean": -1.99, "tensor": [[-1.57, -0.28, 0], [-0.23, -2.42, 0], [0, 0, -1.97]]}, {"site": "O2", "mean": -1.92, "tensor": [[-2.28, -0.22, 0], [-0.08, -2.45, 0], [0, 0, -1.03]]}, {"site": "O3", "mean": -1.96, "tensor": [[-2.02, 0.89, 0], [0.55, -1.83, 0], [0, 0, -2.04]]}, {"site": "O4", "mean": -1.93, "tensor": [[-1.88, 0.36, -0.43], [0.47, -1.65, -0.48], [-0.39, -0.42, -2.27]]}], "infrared_active_frequencies_cm-1": [103, 116, 123, 148, 153, 183, 188, 194, 222, 254, 271, 274, 279, 298, 304, 324, 350, 360, 376, 387, 433, 466, 504, 512, 553, 575, 610, 651, 670, 700, 701, 755, 782, 796, 821, 824], "permittivity_that_each_adds": [0.0, 0.03, 0.14, 0.17, 0.05, 0.0, 0.52, 0.31, 0.17, 0.01, 0.01, 0.44, 0.06, 0.01, 0.9, 0.26, 0.42, 0.08, 0.01, 0.05, 0.07, 0.58, 0.04, 0.28, 0.17, 0.15, 0.0, 0.01, 0.02, 0.0, 0.16, 0.19, 0.02, 0.12, 0.0, 0.0], "other_optical_frequencies_cm-1": [24, 91, 104, 118, 124, 127, 140, 166, 174, 177, 180, 181, 196, 202, 212, 219, 224, 247, 248, 254, 261, 267, 269, 285, 301, 306, 314, 318, 329, 343, 373, 388, 392, 394, 434, 464, 477, 481, 484, 485, 531, 557, 569, 571, 597, 611, 743, 745, 754, 755, 756, 801, 815, 826, 846, 933, 947], "highest_polar_longitudinal_frequency_cm-1": 864}, "ground_state": {"method": "r²SCAN", "program": "dft", "energy_above_hull_meV_per_atom": 14, "magnetic_order": "none"}, "notes_on_the_results": {"notes": ["Of the 5.44 that the ions add to the mean permittivity, 0.90 comes from the vibration at 304 cm⁻¹ (kinetic energy 71% O and 28% Ga), 0.58 from that at 466 cm⁻¹ (78% O and 20% Ga) and 0.52 from that at 188 cm⁻¹ (57% O, 30% Ga and 13% Ge). The lowest vibration that adds 0.1 or more is at 123 cm⁻¹ (73% Ga, 15% Ge and 13% O), and adds 0.14. The polar vibrations' mean frequency, weighted by what each adds and taken over inverse squares, is 268 cm⁻¹.", "The lowest optical vibration's kinetic energy is 80% O and 16% Ge, and the highest one's 92% O.", "The lowest vibration at Γ, at 24 cm⁻¹, is too near zero to tell whether the crystal would distort.", "The structure's symmetry forbids piezoelectricity."]}, "run_times": {"this_property": ["r²SCAN DFPT Γ-point phonons, permittivity and Born charges with their ground state (32 atoms, 24 k-points, 96-point k-mesh for the field's response in a reduced basis): 6.8 min on 16 vCPUs (AMD EPYC)."]}}